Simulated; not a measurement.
{"formula": "Sr3Pd7Au2", "space_group": "R-3m", "property": "Bader charges", "method": {"name": "r²SCAN, with Bader's analysis of the density", "program": "our DFT code", "known_error": "In our tests on over 100 crystals, our DFT code's and VASP's mean charges of an element differed by 0.01 e in the median, and by about 0.3 e at most, in perchlorates, where our DFT code's match a calculation with all the electrons."}, "notes": ["Sites are numbered by element in the order of the structure's list, and are given only where an element's atoms differ by 0.05 e or more.", "A Bader charge is not an oxidation state: in a salt it's usually smaller, and in an alloy it also counts how the atoms share the space.", "Our own script averages the atoms' charges, and gives any maximum of the density on a bond between two like atoms of a non-metal or metalloid to those atoms.", "Electrons between the atoms, as in an electride, count as an atom's unless the density has a maximum there.", "The values leave out spin–orbit coupling."], "values": {"mean_charges_e": {"Sr": 1.38, "Pd": -0.47, "Au": -0.43}, "charges_of_unlike_sites_e": {"Sr1": 1.46, "Sr2": 1.34, "Pd1": -0.6, "Pd2": -0.45}, "mean_basin_volumes_Å3": {"Sr": 18.0, "Pd": 20.4, "Au": 21.1}}, "structure": {"cell": {"a": 5.537, "c": 26.962}, "sites": [["Sr", "3a", 0, 0, 0], ["Sr", "6c", 0, 0, 0.1399], ["Pd", "3b", 0, 0, 0.5], ["Pd", "18h", 0.1662, 0.8338, 0.2493], ["Au", "6c", 0, 0, 0.3329]], "relaxed_in": "r²SCAN", "starting_structure": "a calculated one from the Alexandria database"}, "ground_state": {"method": "r²SCAN", "program": "our DFT code", "energy_above_hull_meV_per_atom": 0, "magnetic_order": "none"}, "run_times": {"this_property": ["Our DFT code, r²SCAN single point with Bader charges (12 atoms, 392 k-points): 30 s on 4 vCPUs (AMD EPYC)."]}}